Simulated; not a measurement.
{"formula": "Ca2Ir2GaSi", "space_group": "P4mm", "property": "relaxed structure and formation energy", "method": {"name": "r²SCAN", "program": "our DFT code", "known_error": "On alloys and other crystals with few anions or none in our tests, it missed measured formation enthalpies by 0.05 eV per atom and volumes by 1.5% on average. Its competing phases and elements may have used any of our builds. Put on one zero, their energies agreed within 0.13 meV per atom in nine of ten, but about one magnetic run in fifty ended in another state."}, "notes": ["A learned potential took the relaxation's first steps, and DFT finished it. No distortion of lower symmetry was looked for, except any that an order of spins or orbitals brings, so the crystal may be unstable against one.", "The values with spin–orbit coupling rest on a further run, with no atom moved. All the others leave it out. In our tests on six compounds, our DFT code and VASP differed by 0.01 eV per atom on average in the coupling's effect on the formation energy.", "The hull is built from a list of measured and predicted phases of these elements, in the same method. Most of those were relaxed by a learned potential and then loosely by DFT, which in a few left the potential's cell as it was.", "In our tests the cohesive energies of 22 transition metals missed by 0.4 eV per atom on average, and a compound carries its elements' errors in proportion.", "The states at the Fermi level are averaged over about 0.1 eV.", "A label such as Ca1 counts that element's sites, in the structure's order.", "The formation energy is relative to fcc Ca, fcc Ir, α-Ga and diamond Si.", "Our list of phases has no other structure of this formula, so none was compared."], "values": {"formation_energy_eV_per_atom": -0.796, "energy_above_hull_meV_per_atom": 22, "cohesive_energy_eV_per_atom": 5.12, "band_gap_eV": 0.0, "states_at_fermi_level_per_eV_per_atom": 0.44, "unenhanced_sommerfeld_coefficient_mJ_per_K2_per_mol_of_atoms": 1.04, "density_g_per_cm3": 7.64, "volume_Å3_per_atom": 20.37, "magnetic_order": "none", "formation_energy_with_spin_orbit_eV_per_atom": -0.778, "band_gap_with_spin_orbit_eV": 0.0, "states_at_fermi_level_with_spin_orbit_per_eV_per_atom": 0.43, "dimensions_of_bonding": 3, "is_polar": true, "nearest_neighbours_Å": {"Ir–Si": 2.4, "Ir–Ga": 2.54, "Ca–Ir": 3.02, "Ca–Ga": 3.09}, "neighbours": {"Ca1": "4 Ir at 3.02 Å, 4 Si at 3.14 Å, 2 Ga at 3.32 and 3.61 Å and 4 Ca at 3.87 Å", "Ca2": "4 Ga at 3.09 Å, 4 Ir at 3.10 Å, 2 Si at 3.43 and 3.50 Å and 4 Ca at 3.87 Å", "Ir": "2 Si at 2.40 Å, 2 Ga at 2.54 Å, 4 Ir at 2.97 Å and 4 Ca (2 at 3.02 and 2 at 3.10 Å)", "Ga": "4 Ir at 2.54 Å and 5 Ca (4 at 3.09 and 1 at 3.32 Å)", "Si": "4 Ir at 2.40 Å and 6 Ca (4 at 3.14, 1 at 3.43 and 1 at 3.50 Å)"}, "shortest_distances_of_other_pairs_Å": {"Ga–Si": 3.94}, "lowest_mixture_of_other_formulas": [{"formula": "Ca3Ir2Ga3", "space_group": "Pnma", "share_of_atoms": 0.381, "formation_energy_eV_per_atom": -0.697, "structure_is_from": "the Materials Project"}, {"formula": "Ca3Ir4Si4", "space_group": "I-43m", "share_of_atoms": 0.262, "formation_energy_eV_per_atom": -0.969, "structure_is_from": "the Materials Project"}, {"formula": "Ca2Ir2Si", "space_group": "C2/c", "share_of_atoms": 0.238, "formation_energy_eV_per_atom": -0.807, "structure_is_from": "the Materials Project"}, {"formula": "CaIr2GaSi", "space_group": "P4/nmm", "share_of_atoms": 0.119, "formation_energy_eV_per_atom": -0.9, "structure_is_from": "OQMD"}], "energy_above_that_mixture_meV_per_atom": 22}, "structure": {"cell": {"a": 4.199, "c": 6.93}, "sites": [["Ca", "1a", 0, 0, 0], ["Ca", "1b", 0.5, 0.5, 0.358], ["Ir", "2c", 0.5, 0, 0.6865], ["Ga", "1a", 0, 0, 0.4792], ["Si", "1b", 0.5, 0.5, 0.853]], "relaxed_in": "r²SCAN", "before_relaxation": {"source": "a calculated one from the Open Quantum Materials Database", "space_group": "P4mm", "cell": {"a": 4.219, "c": 6.932}, "sites": [["Ca", "1a", 0, 0, 0], ["Ca", "1b", 0.5, 0.5, 0.3537], ["Ir", "2c", 0.5, 0, 0.6848], ["Ga", "1a", 0, 0, 0.4735], ["Si", "1b", 0.5, 0.5, 0.8544]]}}, "notes_on_the_results": {"notes": ["No lower state came from starting with parallel or opposed spins."]}, "run_times": {"relaxation_and_ground_state": ["The learned potential PET-MAD, first guess at the structure, which DFT may not use (6 atoms): 15 s on 4 vCPUs (AMD EPYC).", "Our DFT code, r²SCAN single point, 11 runs: from 8 s (6 atoms, 288 k-points, light settings) to 33 s (12 atoms, 147 k-points, spin-polarised, light settings) on 4 vCPUs, summing to 2.9 min.", "Our DFT code, r²SCAN single point (12 atoms, 144 k-points, spin-polarised, light settings): 13 s on 16 vCPUs (AMD EPYC).", "Our DFT code, r²SCAN relaxation (6 atoms, 294 k-points, 6 steps): 23 s on 4 vCPUs (Intel Xeon).", "Our DFT code, r²SCAN single point with band energies (6 atoms, 384 k-points, bands at 186 k-points): 18 s on 4 vCPUs (AMD EPYC).", "Our DFT code, r²SCAN single point with density of states (6 atoms, 245 k-points, 1,960-point k-mesh for the density of states): 14 s on 4 vCPUs (AMD EPYC).", "Our DFT code, r²SCAN+SOC single point with density of states (6 atoms, 245 k-points, 1,960-point k-mesh for the density of states): 26 s on 16 vCPUs (AMD EPYC).", "Together these used 27 vCPU-minutes."]}}